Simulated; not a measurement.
{"film": "amorphous In–Ga oxide (In:Ga = 1:1)", "defect": "one H in an oxygen vacancy", "method": "Plane-wave PAW DFT in VASP 6.6.1, with the potentials In_d, Ga_d_GW, Zn, O and H, at 450 eV, in a periodic amorphous cell of about 72 metal atoms, made self-consistent at the one k-point (¼, ¼, ¼). Each run begins with a rough one in PBEsol, which in a charged cell gives a BRMIX warning, as it starts from neutral atoms. Every run is a single point at a structure that r²SCAN relaxed in our DFT code, in a cell that a learned potential had quenched. A defect's structure is a minimum from a search about one site. It needn't be the lowest there, nor its charge the stable one. The cell has one defect for about 100 O, and a uniform background cancels any charge. Its O are matched to the perfect film's by the least movement, which also names any vacant site, and a distance from the defect is from the nearest of that site and its H. r²SCAN and LAK are meta-GGAs, and HSE06 is a screened hybrid. A hyperfine coupling, as ESR or ENDOR sees it, is between the cell's one unpaired electron and a nucleus, with the atoms at rest, scalar relativity and no spin–orbit coupling. It has an isotropic (Fermi contact) part and a dipolar one, and its principal values include both. The core's polarisation is included for O, and left out for the metals. The nuclear g-factors are 5.586 for ¹H, −0.758 for ¹⁷O, 1.231 for ¹¹⁵In, 1.344 for ⁶⁹Ga and 0.350 for ⁶⁷Zn, from PySCF's table. An atom's spin is that within its own sphere, so the atoms' spins add up to less than one, and H's small sphere holds only about 37% of a neutral H atom's. The spread is the share of the atoms over which the spin lies, by the participation ratio of their spins' sizes. The pattern's standard deviation is that in field of all the ESR lines together, resolved splittings included, from the couplings of all the cell's In, Ga and H, taken as those isotopes, over all directions, at a g of 2 and in a much greater field. It isn't one line's width, and where one nucleus gives most of it, ESR may see separate lines. In, Ga and Zn count as bonded to O within 2.65, 2.35 and 2.5 Å, and to H within 2.45, 2.2 and 2.25, and H to O within 1.3.", "film's_making": "The film is modelled by 8 cubic, periodic and stoichiometric cells of 180 atoms, with no surface and no hydrogen of their own. A learned potential cooled each from a melt, at 10 K/ps from 1,900 to 700 K, at no pressure. r²SCAN relaxed the cells to zero pressure, though a cube keeps a shear stress of about 1 GPa, and aged them: it put a vacancy (neutral, and +2) or a proton at each O, or a hydride beside each metal atom, relaxed, undid that and relaxed again, and kept any form that was over 0.04 eV lower with no O–O or metal–metal bond. A wider search can still find lower ones. A sputtered or ALD film isn't made so, and its structure may differ.", "known_errors": "Such a form is almost never the stable one, and many sites have none. Of about 2,100, 99% lay over the mean of the two neighbouring charges in HSE06, and a neutral H atom by 1.7 to 3.2 eV. In eight small radicals in r²SCAN, each element's largest principal values were on average within 3% of those of PySCF with all electrons. In another, whose spin lies in a p orbital of O, r²SCAN's isotropic part there was 50% too large, and HSE06's 4%. At a Zn with spin in its d shell, the core's term that is left out can exceed the isotropic coupling. In six defects' cells in r²SCAN, four k-points moved the largest isotropic coupling by at most 3%, though in three the gap closed, so a larger cell, which wasn't tried, might not hold the electron so. LAK's and HSE06's values are at r²SCAN's structure, and would differ at their own. No second code has repeated a film.", "lab_check": "Against the largest principal values at ten nuclei, of interstitial Zn in ZnSe, H in CaF₂, muonium in MgO and the radicals ZnH, GaO and InO, HSE06's median miss was 5%, with eight within 30%, which passes our bars of 15% and three quarters. r²SCAN's was 5%, and LAK's 6%. But the only Ga and In among them, in GaO and InO, were 46 and 68% too small in HSE06, 30 and 44% in r²SCAN, and 10 and 12% in LAK. We found no measured coupling of a vacancy, or in a film.", "series": "Hyperfine couplings: single H atoms in oxygen vacancies in amorphous In–Ga oxide (In:Ga = 1:1)", "cell": {"name": "cell 4, site 131", "atoms_with_no_defect": "In36 Ga36 O108", "side_Å": 13.31, "film's_density_g/cm³": 6.02}, "charge": "0", "hydrogen_is": "H on metal", "metals_about_the_vacant_site_in_the_perfect_film": "In2Ga", "atoms_within_4_Å_of_the_defect_or_described_below,_by_their_numbers_in_this_cell,_xyz_in_Å": "the vacant site: -0.43 0.77 -0.60; H 179: 0.00 0.00 0.00; In 29: 0.40 1.46 1.12; Ga 51: -0.37 2.04 -2.09; In 7: -1.91 -0.48 0.24; O 100: -1.35 0.53 2.15; O 150: -3.10 0.76 -0.99; O 103: 2.17 1.81 0.06; O 131: 2.41 -0.91 -1.33; O 115: -1.17 -2.25 1.42; O 109: 1.12 1.46 -3.05; O 140: -1.90 -2.16 -1.11; O 148: -1.55 1.53 -3.42; O 121: -0.69 3.20 1.50; O 127: -0.74 3.83 -1.75; O 114: -0.34 -1.08 -3.46; Ga 48: 3.27 0.61 -0.82; In 10: 0.17 -3.50 0.44; In 14: 1.70 -0.62 -3.29; In 35: -1.06 -1.31 3.29; O 80: 1.39 1.71 2.99; O 90: 1.02 -1.53 3.34; In 18: 2.66 2.86 -3.48; In 33: 1.52 5.84 -5.37; In 27: -3.23 2.58 -4.08", "about_this_form": ["In r²SCAN this form's highest filled level lies over the conduction edge or within 0.3 eV of it, so in a larger cell the band may take its electrons."], "electrons": "one more than O²⁻, OH⁻, H⁻ and H₂ need", "spin's_spread": {"r²SCAN": 0.03, "LAK": 0.027, "HSE06": 0.023}, "atom_with_the_most_spin_in_its_sphere": {"r²SCAN": "Ga 51", "LAK": "Ga 51", "HSE06": "Ga 51"}, "nuclei,_which_are_any_H_and_the_atoms_with_the_most_spin_or_contact_density": [{"nucleus": "¹H of atom 179", "neighbours_(and_how_many_O_each_metal_has)": "In at 1.89 Å (4 O), In at 1.99 Å (5 O); nearest O at 2.59 and 2.83 Å", "spin_in_s,_p_and_d": {"r²SCAN": "0.032 0.001 0.000", "LAK": "0.032 0.001 0.000", "HSE06": "0.029 0.001 0.000"}, "isotropic_coupling_MHz": {"r²SCAN": 127, "LAK": 126, "HSE06": 113}, "principal_values_MHz": {"r²SCAN": [124, 125, 133], "LAK": [122, 124, 133], "HSE06": [109, 110, 121]}}, {"nucleus": "⁶⁹Ga of atom 51", "neighbours": "O at 1.85, 1.86 and 1.86 Å; nearest metal Ga at 3.05 Å", "from_the_defect_Å": 1.95, "in_the_perfect_film": "O at 1.83, 1.85, 1.85 and 1.85 Å; nearest metal Ga at 3.03 Å", "moved_from_there_Å": 0.17, "spin_in_s,_p_and_d": {"r²SCAN": "0.139 0.101 0.004", "LAK": "0.151 0.106 0.003", "HSE06": "0.153 0.108 0.008"}, "isotropic_coupling_MHz": {"r²SCAN": 2761, "LAK": 3017, "HSE06": 2992}, "principal_values_MHz": {"r²SCAN": [2698, 2700, 2886], "LAK": [2945, 2945, 3159], "HSE06": [2923, 2924, 3130]}}, {"nucleus": "¹⁷O of atom 127", "neighbours_(and_how_many_O_each_metal_has)": "Ga at 1.83 Å (4 O), Ga at 1.86 Å (3 O), Ga at 2.07 Å (5 O)", "from_the_defect_Å": 3.28, "in_the_perfect_film": "Ga at 1.83 Å (4 O), Ga at 1.85 Å (4 O), Ga at 2.14 Å (5 O)", "moved_from_there_Å": 0.22, "spin_in_s,_p_and_d": {"r²SCAN": "0.010 0.050 0.000", "LAK": "0.011 0.058 0.000", "HSE06": "0.012 0.053 0.000"}, "isotropic_coupling_MHz": {"r²SCAN": -96, "LAK": -99, "HSE06": -104}, "principal_values_MHz": {"r²SCAN": [-86, -86, -117], "LAK": [-88, -88, -121], "HSE06": [-92, -93, -127]}}, {"nucleus": "¹⁷O of atom 109", "neighbours_(and_how_many_O_each_metal_has)": "Ga at 1.86 Å (3 O), In at 2.13 Å (6 O), In at 2.17 Å (6 O)", "from_the_defect_Å": 2.97, "in_the_perfect_film": "Ga at 1.85 Å (4 O), In at 2.13 Å (6 O), In at 2.15 Å (6 O)", "moved_from_there_Å": 0.07, "spin_in_s,_p_and_d": {"r²SCAN": "0.008 0.033 0.000", "LAK": "0.008 0.040 0.000", "HSE06": "0.008 0.036 0.000"}, "isotropic_coupling_MHz": {"r²SCAN": -70.3, "LAK": -70.6, "HSE06": -74.6}, "principal_values_MHz": {"r²SCAN": [-63.3, -63.6, -83.9], "LAK": [-63.1, -63.1, -85.6], "HSE06": [-66.6, -67.1, -90.1]}}, {"nucleus": "¹¹⁵In of atom 29", "neighbours": "O at 2.08, 2.10, 2.13 and 2.23 Å; H at 1.89 Å; nearest metal In at 3.15 Å", "from_the_defect_Å": 1.89, "in_the_perfect_film": "O at 2.09, 2.09, 2.09, 2.13 and 2.17 Å; nearest metal Ga at 3.21 Å", "moved_from_there_Å": 0.07, "spin_in_s,_p_and_d": {"r²SCAN": "-0.003 0.008 0.007", "LAK": "-0.005 0.007 0.007", "HSE06": "-0.003 0.011 0.007"}, "isotropic_coupling_MHz": {"r²SCAN": -81, "LAK": -113, "HSE06": -85}, "principal_values_MHz": {"r²SCAN": [-54, -92, -96], "LAK": [-85, -125, -129], "HSE06": [-53, -99, -103]}}, {"nucleus": "¹¹⁵In of atom 18", "neighbours": "O at 2.11, 2.11, 2.13, 2.17, 2.27 and 2.37 Å; nearest metal In at 3.16 Å", "from_the_defect_Å": 4.71, "in_the_perfect_film": "O at 2.12, 2.12, 2.13, 2.16, 2.28 and 2.37 Å; nearest metal In at 3.13 Å", "moved_from_there_Å": 0.09, "spin_in_s,_p_and_d": {"r²SCAN": "0.006 0.001 0.001", "LAK": "0.005 0.001 0.001", "HSE06": "0.005 0.002 0.001"}, "isotropic_coupling_MHz": {"r²SCAN": 178, "LAK": 136, "HSE06": 148}, "principal_values_MHz": {"r²SCAN": [176, 176, 182], "LAK": [134, 134, 141], "HSE06": [145, 146, 152]}}, {"nucleus": "¹¹⁵In of atom 27", "neighbours": "O at 2.04, 2.09, 2.13, 2.14 and 2.18 Å; nearest metal Ga at 2.94 Å", "from_the_defect_Å": 4.82, "in_the_perfect_film": "O at 2.04, 2.10, 2.12, 2.15 and 2.16 Å; nearest metal Ga at 3.03 Å", "moved_from_there_Å": 0.06, "spin_in_s,_p_and_d": {"r²SCAN": "0.004 0.001 0.000", "LAK": "0.003 0.001 0.000", "HSE06": "0.003 0.001 0.000"}, "isotropic_coupling_MHz": {"r²SCAN": 117, "LAK": 91, "HSE06": 95}, "principal_values_MHz": {"r²SCAN": [116, 116, 119], "LAK": [89, 90, 93], "HSE06": [94, 94, 98]}}, {"nucleus": "¹¹⁵In of atom 33", "neighbours": "O at 2.10, 2.13, 2.14, 2.15 and 2.25 Å; nearest metal In at 3.17 Å", "from_the_defect_Å": 7.23, "in_the_perfect_film": "O at 2.10, 2.15, 2.15, 2.16 and 2.24 Å; nearest metal In at 3.19 Å", "moved_from_there_Å": 0.05, "spin_in_s,_p_and_d": {"r²SCAN": "0.004 0.000 0.000", "LAK": "0.003 0.000 0.000", "HSE06": "0.003 0.000 0.000"}, "isotropic_coupling_MHz": {"r²SCAN": 122, "LAK": 88, "HSE06": 77}, "principal_values_MHz": {"r²SCAN": [121, 121, 122], "LAK": [87, 88, 89], "HSE06": [77, 77, 78]}}], "ESR_pattern's_standard_deviation_mT": {"whole": {"r²SCAN": 116.7, "LAK": 124.0, "HSE06": 122.8}, "without_the_nucleus_that_adds_most": {"r²SCAN": 38.0, "LAK": 28.9, "HSE06": 27.9}}, "run_times": ["r²SCAN single point with spin, and hyperfine couplings, in VASP (180 atoms): 1,474 s on 16 vCPUs (Intel Xeon).", "LAK single point with spin, and hyperfine couplings, in VASP (180 atoms): 2,570 s on 16 vCPUs (AMD EPYC).", "HSE06 single point with spin, and hyperfine couplings, in VASP (180 atoms): 4,084 s on 32 vCPUs (AMD EPYC)."]}